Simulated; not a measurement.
{"formula": "Co2PdSe6", "space_group": "C2/m", "property": "magnetic ground state among collinear orders", "method": {"name": "r²SCAN+rVV10", "program": "dft", "known_error": "On metals of V to Ni other than oxides and halides in our tests, it told rightly whether a magnet has a net moment or is an antiferromagnet in 82 of 96, made strong magnets' net moments 14% too large on average, and gave moments to 13 of 22 that have no magnetic order. Its competing phases and elements may have used any of our builds. Put on one zero, their energies agreed within 0.13 meV per atom in nine of ten, but about one magnetic run in fifty ended in another state."}, "structure": {"cell": {"a": 10.46, "b": 3.661, "c": 10.525, "beta": 118.37}, "sites": [["Co", "4i", 0.3328, 0, 0.6611], ["Pd", "2a", 0, 0, 0], ["Se", "4i", 0.11, 0, 0.4476], ["Se", "4i", 0.228, 0, 0.2347], ["Se", "4i", 0.4397, 0, 0.1252]], "relaxed_in": "r²SCAN+rVV10", "starting_structure": "a calculated one from the Alexandria database"}, "values": {"magnetic_order": "none", "kind_of_order_is_decided_in_this_method": true, "net_moment_μB_per_formula_unit": 0.0}, "ground_state": {"method": "r²SCAN+rVV10", "program": "dft", "energy_above_hull_meV_per_atom": 72}, "notes_on_the_results": {"notes": ["No lower state came from starting with parallel or opposed spins."]}}